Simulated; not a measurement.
{"title": "NH₃(g) → NH₂* + H*, at an adatom and the nearest rest atom (bare Si and bare Si) on Si(111)-2×2 with adatoms", "sort": "dissociative adsorption", "process": "epitaxy on Si from the vapour, or its doping, pretreatment or contamination", "equation": "NH₃(g) → NH₂* + H*", "surface": "Si(111)-2×2 with adatoms: one adatom over a second-layer atom (the T4 site) and one rest atom in each 2×2 unit, as a model of the clean face's larger reconstruction. It is clean. The site is an adatom and the nearest rest atom (Si and Si), which are bare. In the equation, * marks a group on the surface.", "molecules": ["ammonia"], "series": [{"series": "dissociative adsorption, as the reaction changes (crystal: Si; face: (111)-2×2 with adatoms; cover of the other sites: none; at an adatom and the nearest rest atom (bare Si and bare Si))", "what_changes": "the reaction", "here": "NH₃(g) → NH₂* + H*"}, {"series": "dissociative adsorption, as the face changes (reaction: NH₃(g) → NH₂* + H*; crystal: Si; cover of the other sites: none)", "what_changes": "the face", "here": "(111)-2×2 with adatoms, at an adatom and the nearest rest atom (bare Si and bare Si)"}, {"series": "dissociative adsorption, as the crystal changes (reaction: NH₃(g) → NH₂* + H*; face: (111)-2×2 with adatoms; cover of the other sites: none; site: an adatom and the nearest rest atom)", "what_changes": "the crystal", "here": "Si, at an adatom and the nearest rest atom (bare Si and bare Si)"}], "method": {"slab": "The slab has 8 atomic layers, and was built at the bulk's r²SCAN+rVV10 lattice constants. Its lowest two layers are held, as is the underside's ending of H. The top's reconstruction and cover were chosen, and weren't tested against others. For this record DFT relaxed all but the 36 held atoms of the slab's 111 (Si₉₉H₁₂), in a periodic cell of 13.31 by 13.31 Å at 60° (1.54 nm²) that is 27.5 Å high. Any DFT that went into making the slab beforehand, as for its lattice constants, was done in our DFT code, another plane-wave PAW code.", "dft": "Plane-wave PAW DFT in VASP 6.6.1, with a cutoff of 500 eV, a 2×2 mesh of k-points shifted from Γ by 0.5 and 0.5 of a step, Gaussian smearing of 0.02 eV and a dipole correction. Each gas is one molecule in a box, at the same cutoff. The PAW datasets are VASP's H_GW, N_GW_new and Si, whose projectors are applied in real space on slabs. Structures were converged on r²SCAN+rVV10's own forces, to 0.03 eV/Å unless a doubt says otherwise, by our optimiser, in which a learned potential only chooses the next point. Each energy is then a single point from a fresh start, with its total moment held at a whole number. Where a closed shell on a slab had orbitals that polarise easily, or a narrow gap, a start with opposed moments was tried too, and a triplet if that won, if the gap was narrow or, in r²SCAN+rVV10, if one atom had filled and empty levels close together. A molecule with a small gap was tried at other total moments. Other methods began from r²SCAN+rVV10's moments, and on a slab kept an open shell's total. The lowest state is given, and that search can miss a lower one. The values in HSE06-D3(BJ), rev-vdW-DF2 and RPBE are such single points on r²SCAN+rVV10's structures, and not those methods' own minima or saddles. RPBE has no dispersion term, so can put a state that dispersion binds, as it does a large adsorbed molecule, far too high. Short launches in RPBE start each run, seed its spins, and print the charges of r²SCAN+rVV10's orbitals, which they then hold still. Their energies and forces, of which VASP can warn, aren't used.", "search": "Paths were searched with the potential PET-MAD (PET-MAD-S 1.6, learned from r²SCAN without spin), with D3(BJ) added. From 4 choices of reacting atoms it relaxed 96 poses with the bonds half made, tried to climb from 5 of them to saddles, and drove the bonds from 10 other starts, and found 12 paths, repeats included. The choices were of these sorts: NH₂ goes to the Si adatom and H to the Si rest atom; NH₂ goes to the Si rest atom and H to the Si adatom. 2 of the lowest paths were then tried in DFT. The record gives one that runs downhill from the gas if there is one, and otherwise the lowest, preferring those without side reactions. Each saddle has a negative curvature in DFT, and was followed down on both sides. A lower path, or another reaction altogether, may exist. Any barrier between the gas and the path's start wasn't searched for in DFT.", "zero_point_terms": "They are harmonic, from the vibrations of 13 atoms at and around the reacting bonds, with all the others held. Each is for r²SCAN+rVV10's own states, and needn't suit a method whose value is between others. DFT's are from central differences of 0.03 Å, which soften the turning of an X–H, so that a free H₂'s or HF's reads up to about 200i cm⁻¹. "}, "known_errors": ["This sort of step missed our check against measurements. Against 3 measured activation energies of hydrides' and HCl's sticking on Si(001) and Ge(001), with zero-point terms added and the lowest of our mechanisms for each, r²SCAN+rVV10 was off by 0.33 eV on average (98% of their mean size), and too low in each. On the same structures the error was 0.26 eV (77%) in HSE06-D3(BJ), 0.21 eV (62%) in rev-vdW-DF2, 0.19 eV (57%) in RPBE. An apparent activation energy of sticking is only a rough measure of the saddle's energy from the gas. These checks, and any counts of repeated searches, are from calculations in our DFT code, another code. On our DFT code's structures for 81 cases, VASP's barriers and energies differed from that code's by a mean 0.016 eV in r²SCAN+rVV10 (1.4% of their mean size), by 0.009 eV or less in HSE06-D3(BJ) and RPBE (under 1%), and by 0.031 eV in rev-vdW-DF2 (3%). In the 38 quickest of 64 cases that were repeated whole, r²SCAN+rVV10's values differed by a median 0.013 eV (1%). But three of those searches ended with another path or site, and had values up to fourfold, or 1.5 eV, apart.", "In 94 random steps of this kind, a second search with two to four times the tries found a path more than 0.1 eV lower, or one with no barrier, in 6, where barriers averaged 1.0 eV. Six slower ones hadn't ended, and neither search can find a mechanism that wasn't among its routes.", "In our DFT code, a finer k-mesh moved barriers and reaction energies by under 0.01 eV on average (under 1%), and by 0.17 eV at most.", "Energies are electronic ones, extrapolated to no smearing, with no zero-point, thermal or entropy terms and no spin–orbit coupling. They hold for this slab and coverage, and the slab's size wasn't varied for this case."], "doubts": ["Some of these results are doubtful; see the notes after them."], "reacting_bonds": {"site_and_mechanism": "NH₂ goes to the Si adatom and H to the Si rest atom", "bonds_to_form": ["N112–Si110", "H113–Si3"], "bonds_to_break": ["N112–H113"]}, "outcome": "One saddle was found on the path.", "values": [{"quantity": "barrier", "definition": "The energy of the saddle less that of the adsorbed complex. The path itself starts 0.10 eV above the latter, and no barrier between those two was calculated.", "eV": {"r²SCAN+rVV10": 0.66, "HSE06-D3(BJ)": 0.69, "rev-vdW-DF2": 0.51, "RPBE": 0.57}, "agreement": "The slab's 3 methods with dispersion span 0.18 eV, or 27% of r²SCAN+rVV10's value.", "zero_point_term_to_add_eV": {"r²SCAN+rVV10": -0.19}}, {"quantity": "saddle's energy from the gas", "definition": "The energy of the saddle less that of the reactants apart. It's negative where the saddle lies below the gas's level.", "eV": {"r²SCAN+rVV10": -0.32, "HSE06-D3(BJ)": -0.32, "rev-vdW-DF2": -0.27, "RPBE": 0.16}, "agreement": "The slab's 3 methods with dispersion agree on the sign, and span 0.05 eV, or 16% of r²SCAN+rVV10's value. RPBE, without dispersion, has the opposite sign to r²SCAN+rVV10.", "zero_point_term_to_add_eV": {"r²SCAN+rVV10": -0.04}}, {"quantity": "reverse barrier", "definition": "The energy of the saddle less that of the path's end.", "eV": {"r²SCAN+rVV10": 1.8, "HSE06-D3(BJ)": 1.84, "rev-vdW-DF2": 1.59, "RPBE": 1.76}, "agreement": "The slab's 3 methods with dispersion span 0.25 eV, or 14% of r²SCAN+rVV10's value.", "zero_point_term_to_add_eV": {"r²SCAN+rVV10": -0.04}}, {"quantity": "adsorption energy", "definition": "The energy of the adsorbed complex less that of the reactants apart. It's negative where the gas binds, before it reacts. Only places near the reacting sites were searched.", "eV": {"r²SCAN+rVV10": -0.98, "HSE06-D3(BJ)": -1.01, "rev-vdW-DF2": -0.77, "RPBE": -0.41}, "agreement": "The slab's 3 methods with dispersion agree on the sign, and span 0.24 eV, or 24% of r²SCAN+rVV10's value. RPBE, without dispersion, has the same sign as r²SCAN+rVV10.", "zero_point_term_to_add_eV": {"r²SCAN+rVV10": 0.14}}, {"quantity": "reaction energy", "definition": "The energy of the path's end less that of the reactants apart. It's negative where the step releases energy. The product is the minimum in which this path ends, and may not be the lowest.", "eV": {"r²SCAN+rVV10": -2.12, "HSE06-D3(BJ)": -2.15, "rev-vdW-DF2": -1.85, "RPBE": -1.6}, "agreement": "The slab's 3 methods with dispersion agree on the sign, and span 0.30 eV, or 14% of r²SCAN+rVV10's value. RPBE, without dispersion, has the same sign as r²SCAN+rVV10.", "zero_point_term_to_add_eV": {"r²SCAN+rVV10": -0.01}}], "rate_constants": {"about": "log₁₀ of rates in s⁻¹ over one saddle at one site, by harmonic transition-state theory. Each takes its method's energies, and r²SCAN+rVV10's quantum vibrations of the atoms that the zero-point terms cover, with those under 50 cm⁻¹ raised to that. The spread is that of the methods with dispersion. It isn't the whole error, since tunnelling, other paths, anharmonic motion and the other atoms' entropy are left out. None is given where a barrier is too low for the theory, or from a molecule that the method binds by under 3kT. They haven't been checked against measurements, and aren't rates of growth or etching.", "tables": [{"of": "From the gas over the saddle. It's for a free site and an ideal gas at 1 Torr, and holds while adsorbed molecules mostly desorb again. None is given where they would mostly fill the site.", "rates": [{"celsius": 400, "log10_per_second": {"r²SCAN+rVV10": 4.6, "HSE06-D3(BJ)": 4.5, "rev-vdW-DF2": 4.2, "RPBE": 1.0}, "spread_in_decades": 0.4}, {"celsius": 600, "log10_per_second": {"r²SCAN+rVV10": 4.0, "HSE06-D3(BJ)": 4.0, "rev-vdW-DF2": 3.7, "RPBE": 1.3}, "spread_in_decades": 0.3}, {"celsius": 800, "log10_per_second": {"r²SCAN+rVV10": 3.7, "HSE06-D3(BJ)": 3.7, "rev-vdW-DF2": 3.5, "RPBE": 1.5}, "spread_in_decades": 0.2}, {"celsius": 1000, "log10_per_second": {"r²SCAN+rVV10": 3.5, "HSE06-D3(BJ)": 3.5, "rev-vdW-DF2": 3.3, "RPBE": 1.7}, "spread_in_decades": 0.2}]}, {"of": "From the adsorbed complex over the saddle. The molecule can desorb instead, so this doesn't rank gases by how readily they react.", "rates": [{"celsius": 400, "log10_per_second": {"r²SCAN+rVV10": 8.5, "HSE06-D3(BJ)": 8.3, "rev-vdW-DF2": 9.7, "RPBE": 9.3}, "spread_in_decades": 1.4}, {"celsius": 600, "log10_per_second": {"r²SCAN+rVV10": 9.4, "HSE06-D3(BJ)": 9.2, "rev-vdW-DF2": 10.3, "RPBE": 10.0}, "spread_in_decades": 1.1}, {"celsius": 800, "log10_per_second": {"r²SCAN+rVV10": 10.0, "HSE06-D3(BJ)": 9.8, "rev-vdW-DF2": 10.7, "RPBE": null}, "spread_in_decades": 0.9}, {"celsius": 1000, "log10_per_second": {"r²SCAN+rVV10": 10.4, "HSE06-D3(BJ)": 10.3, "rev-vdW-DF2": 11.0, "RPBE": null}, "spread_in_decades": 0.7}]}, {"of": "Backwards from the path's end over the saddle.", "rates": [{"celsius": 400, "log10_per_second": {"r²SCAN+rVV10": -0.9, "HSE06-D3(BJ)": -1.1, "rev-vdW-DF2": 0.7, "RPBE": -0.6}, "spread_in_decades": 1.8}, {"celsius": 600, "log10_per_second": {"r²SCAN+rVV10": 2.1, "HSE06-D3(BJ)": 1.9, "rev-vdW-DF2": 3.4, "RPBE": 2.4}, "spread_in_decades": 1.5}, {"celsius": 800, "log10_per_second": {"r²SCAN+rVV10": 4.0, "HSE06-D3(BJ)": 3.9, "rev-vdW-DF2": 5.0, "RPBE": 4.2}, "spread_in_decades": 1.1}, {"celsius": 1000, "log10_per_second": {"r²SCAN+rVV10": 5.3, "HSE06-D3(BJ)": 5.2, "rev-vdW-DF2": 6.2, "RPBE": 5.5}, "spread_in_decades": 1.0}]}]}, "notes": ["HSE06-D3(BJ)'s values, and any that build on them, are less sure for the adsorbed complex, where r²SCAN+rVV10's gap is under 0.3 eV, since exact exchange on so few k-points can open a false gap.", "HSE06-D3(BJ)'s exact exchange is on VASP's coarser grid (PRECFOCK = Fast). "], "states": {"about": "All of these are r²SCAN+rVV10's, unless a key names another method. An atom's number is its place in the cell, and a bonded neighbour is any atom within about 1.3 times the sum of the covalent radii, which at a saddle can be a mere contact. Energies count from the surface before the step, with any arriving gas far away. An imaginary wavenumber is from DFT's curvature along a direction that the optimiser's model gave, so its size is roughly a lower limit. Stiff vibrations are the harmonic ones above 1300 cm⁻¹, of the atoms around the reacting bonds alone. An atom's moment is that within its Voronoi cell. A slab's gap and edges are those of the whole thin slab at its k-points, surface states and underside included, so they aren't the material's own. Those points omit Γ, so they can overstate even the slab's gap, and serve only to compare states. Where a molecule has no bound empty level, its LUMO is a state of its box. The dipole is the whole cell's, and is positive where its positive end is on top. Bader's charges are left out where their basins were doubtful, and on a slab with covalent bonds between like atoms, where their signs can mislead. Hirshfeld's are on another scale, and are usually several times smaller. ", "in_order": [{"state": "the surface before the step", "is": "a minimum", "bonded_neighbours_Å": {"Si3": "Si15 2.35, Si17 2.35, Si14 2.35", "Si110": "Si16 2.40, Si2 2.47, Si4 2.47, Si6 2.47"}, "hirshfeld_charges_e": {"Si3": -0.12, "Si110": 0.06}, "gap_eV": {"r²SCAN+rVV10": 0.79, "HSE06-D3(BJ)": 1.12}, "band_edges_from_the_vacuum_eV": {"r²SCAN+rVV10": {"highest_filled": -5.13, "lowest_empty": -4.34}, "HSE06-D3(BJ)": {"highest_filled": -5.25, "lowest_empty": -4.13}}, "dipole_e_Å": -0.23}, {"state": "the arriving gas", "is": "a molecule of NH₃", "lengths_Å": {"N112–H113": 1.01}, "stiff_vibrations_per_cm": [1666, 1666, 3452, 3574, 3576], "bonded_neighbours_Å": {"N112": "H114 1.01, H115 1.01, H113 1.01", "H113": "N112 1.01"}, "hirshfeld_charges_e": {"N112": -0.3, "H113": 0.1}, "homo_lumo_gap_eV": {"r²SCAN+rVV10": 6.2, "HSE06-D3(BJ)": 6.75}}, {"state": "the adsorbed complex", "is": "a minimum off the path, the lowest that was found with the gas whole, which may lie at another site", "energy_eV": -0.98, "lengths_Å": {"N112–H113": 1.02, "N112–Si3": 1.94, "H114–Si3": 2.49}, "stiff_vibrations_per_cm": [1312, 1616, 1619, 3348, 3444, 3451], "bonded_neighbours_Å": {"Si3": "N112 1.94, Si15 2.33, Si14 2.33, Si17 2.33", "N112": "H114 1.02, H113 1.02, H115 1.02, Si3 1.94", "H113": "N112 1.02", "H114": "N112 1.02"}, "hirshfeld_charges_e": {"Si3": 0.11, "N112": -0.11, "H113": 0.16, "H114": 0.16}, "moments_muB": {"cell": 2.0, "Si111": 0.23, "Si109": 0.22, "Si110": 0.22}, "gap_eV": {"r²SCAN+rVV10": 0.11, "HSE06-D3(BJ)": 0.14}, "dipole_e_Å": 0.25, "other_bonds_since_the_reactants": "Si3–N112 formed"}, {"state": "the path's start", "is": "a minimum", "energy_eV": -0.89, "lengths_Å": {"N112–Si110": 2.02, "H113–Si3": 4.43, "N112–H113": 1.02}}, {"state": "the saddle", "is": "a saddle", "energy_eV": -0.32, "lengths_Å": {"N112–Si110": 1.87, "H113–Si3": 1.83, "N112–H113": 1.37}, "angles_deg": {"H113–N112–Si110": 112, "N112–H113–Si3": 159}, "imaginary_wavenumber_per_cm": 1250, "stiff_vibrations_per_cm": [1541, 3411, 3498], "bonded_neighbours_Å": {"Si3": "H113 1.83, Si17 2.34, Si14 2.34, Si15 2.36", "Si110": "N112 1.87, Si6 2.41, Si2 2.41, Si16 2.65", "N112": "H115 1.02, H114 1.02, Si110 1.87", "H113": "Si3 1.83"}, "hirshfeld_charges_e": {"Si3": -0.06, "Si110": 0.11, "N112": -0.18, "H113": 0.01}, "gap_eV": {"r²SCAN+rVV10": 0.72, "HSE06-D3(BJ)": 1.03}, "dipole_e_Å": 0.28, "other_bonds_since_the_reactants": "Si4–Si110 parted"}, {"state": "the path's end", "is": "a minimum", "energy_eV": -2.12, "lengths_Å": {"N112–Si110": 1.71, "H113–Si3": 1.49, "N112–H113": 4.49}, "stiff_vibrations_per_cm": [1547, 2152, 3523, 3614], "bonded_neighbours_Å": {"Si3": "H113 1.49, Si15 2.34, Si17 2.34, Si14 2.34", "Si110": "N112 1.71, Si6 2.45, Si2 2.45, Si4 2.49, Si16 2.67", "N112": "H115 1.01, H114 1.01, Si110 1.71", "H113": "Si3 1.49"}, "hirshfeld_charges_e": {"Si3": 0.05, "Si110": 0.17, "N112": -0.3, "H113": -0.07}, "gap_eV": {"r²SCAN+rVV10": 0.72, "HSE06-D3(BJ)": 1.03}, "dipole_e_Å": 0.15}]}, "structures": {"about": "Positions in Å of the reacting groups and the atoms that hold them, with the vacuum along +z. The slab is periodic in its plane, so two bonded atoms may be printed a cell apart. The minima and saddles are r²SCAN+rVV10's.", "the path's start": "Si2 8.95 0.14 17.57; Si3 5.55 1.92 18.17; Si4 12.04 1.92 17.58; Si6 8.95 3.71 17.57; Si14 6.60 0.13 17.05; Si15 3.47 1.92 17.06; Si16 9.98 1.92 16.36; Si17 6.59 3.71 17.05; Si110 9.97 1.92 18.85; N112 9.84 1.94 20.86; H113 8.86 1.95 21.12; H114 10.29 2.77 21.25; H115 10.28 1.12 21.26", "the saddle": "Si2 8.92 0.11 17.55; Si3 5.62 1.92 17.94; Si4 12.05 1.92 17.65; Si6 8.92 3.74 17.55; Si14 6.62 0.05 16.95; Si15 3.43 1.92 17.09; Si16 10.01 1.92 16.49; Si17 6.61 3.80 16.95; Si110 9.39 1.92 19.06; N112 7.86 1.92 20.15; H113 6.71 1.92 19.42; H114 7.76 2.75 20.74; H115 7.76 1.10 20.75", "the path's end": "Si2 9.01 0.17 17.65; Si3 5.55 1.92 17.75; Si4 12.00 1.92 17.66; Si6 9.00 3.68 17.65; Si14 6.69 0.02 17.02; Si15 3.34 1.92 17.00; Si16 9.99 1.92 16.41; Si17 6.68 3.83 17.02; Si110 9.94 1.92 19.08; N112 9.76 1.93 20.78; H113 5.53 1.92 19.25; H114 9.96 2.77 21.31; H115 9.97 1.10 21.31"}, "notes_on_the_results": {"doubts": ["In the adsorbed complex the surface's own atoms have moments of 2.0 μB in all, which the surface before the step lacks. The values include that change.", "The total spin changes between the reactants apart and the adsorbed complex. The crossing between the spin states wasn't calculated, and may lie higher or slow the step."]}, "run_times": ["relaxations with the learned potential PET-MAD and D3(BJ) (111 atoms): 51 s on 8 vCPUs (AMD EPYC).", "search for the step's paths with the learned potential PET-MAD and D3(BJ) (115 atoms): 4,275 s on 16 vCPUs (AMD EPYC).", "r²SCAN+rVV10 relaxation in VASP, with the learned potential PET-MAD choosing the steps, 3 runs (111 to 115 atoms): 739 to 1,087 s each on 32 vCPUs (AMD EPYC).", "r²SCAN+rVV10 single point in VASP, after a rough start in RPBE, 6 runs (111 to 115 atoms): 417 to 4,718 s each on 32 vCPUs (AMD EPYC, Intel Xeon).", "r²SCAN+rVV10 relaxation of a molecule in VASP, with the learned potential PET-MAD choosing the steps (4 atoms): 162 s on 8 vCPUs (AMD EPYC).", "r²SCAN+rVV10 single point of a molecule in VASP, after a rough start in RPBE (4 atoms): 117 s on 8 vCPUs (AMD EPYC).", "r²SCAN+rVV10 search for saddles and their ends in VASP, with the learned potential PET-MAD choosing the steps (115 atoms): 9,813 s on 32 vCPUs (AMD EPYC).", "rev-vdW-DF2 single point of a molecule in VASP, after a rough start in RPBE (4 atoms): 45 s on 8 vCPUs (AMD EPYC).", "RPBE single point of a molecule in VASP, after a rough start in RPBE (4 atoms): 24 s on 8 vCPUs (AMD EPYC).", "HSE06-D3(BJ) single point of a molecule in VASP, after a rough start in RPBE (4 atoms): 23 s on 8 vCPUs (AMD EPYC).", "rev-vdW-DF2 single point in VASP, after a rough start in RPBE, 4 runs (111 to 115 atoms): 385 to 932 s each on 32 vCPUs (AMD EPYC).", "RPBE single point in VASP, after a rough start in RPBE, 4 runs (111 to 115 atoms): 190 to 473 s each on 32 vCPUs (AMD EPYC, Intel Xeon).", "HSE06-D3(BJ) single point in VASP, after a rough start in RPBE, 4 runs (111 to 115 atoms): 1,735 to 25,223 s each on 32 vCPUs (AMD EPYC, Intel Xeon).", "r²SCAN+rVV10 force constants by finite differences in VASP, 4 runs (111 to 115 atoms): 7,386 to 22,348 s each on 32 vCPUs (AMD EPYC).", "r²SCAN+rVV10 force constants by finite differences in VASP (4 atoms): 715 s on 8 vCPUs (AMD EPYC)."]}